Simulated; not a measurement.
{"formula": "Dy2S3", "space_group": "Pnma", "property": "electric field gradients and quadrupole couplings", "method": {"name": "r²SCAN", "program": "our DFT code", "known_error": "In our tests on 74 crystals, 83 quadrupole couplings of various elements lay typically 10% from the measured ones, and within 25% four times in five, though small ones can be far off."}, "notes": ["The gradients are for atoms at rest. Vzz is the tensor's principal value of largest size. A coupling is the size of eQVzz/h, for the isotope's tabulated quadrupole moment Q (Stone, IAEA, INDC(NDS)-0833, 2021). A site's number counts its element's sites in the structure's order.", "Any hyperfine field from the 4f moments of Dy is left out.", "The remaining notes are on the crystal's structure and ground state.", "A real form can lie above another if it is made at high pressure or temperature. DFT can also misrank two forms, as r²SCAN puts rutile above anatase, and hcp Co above bcc.", "Dy is calculated as trivalent, with its 4f electrons held in the core, so their moment and levels are left out. Its PAW file is pslibrary's, regenerated with an added f projector that was set by agreement with VASP."], "caution": "Some of these results are doubtful; see the notes after them.", "values": {"sites": {"Dy1": {"Vzz_1e21_V_per_m2": null}, "Dy2": {"Vzz_1e21_V_per_m2": null}, "S1": {"Vzz_1e21_V_per_m2": -3.97, "asymmetry": 0.3, "Vzz_axis": "along b", "isotope": "33S", "quadrupole_coupling_size_MHz": 6.65, "highest_NQR_line_MHz": 3.38}, "S2": {"Vzz_1e21_V_per_m2": 3.62, "asymmetry": 1.0, "isotope": "33S", "quadrupole_coupling_size_MHz": 6.08, "highest_NQR_line_MHz": 3.51}, "S3": {"Vzz_1e21_V_per_m2": -3.01, "asymmetry": 0.71, "Vzz_axis": "towards a neighbouring Dy", "isotope": "33S", "quadrupole_coupling_size_MHz": 5.05, "highest_NQR_line_MHz": 2.73}}}, "structure": {"cell": {"a": 7.303, "b": 3.876, "c": 15.158}, "sites": [["Dy", "4c", 0.1392, 0.25, 0.2049], ["Dy", "4c", 0.2661, 0.25, 0.9575], ["S", "4c", 0.0105, 0.25, 0.3927], ["S", "4c", 0.1521, 0.25, 0.7816], ["S", "4c", 0.377, 0.25, 0.5679]], "relaxed_in": "r²SCAN", "starting_structure": "a measured one from the Crystallography Open Database"}, "ground_state": {"method": "r²SCAN", "program": "our DFT code", "energy_above_hull_meV_per_atom": 13, "magnetic_order_without_4f_moments": "none"}, "notes_on_the_results": {"notes": ["In 10²¹ V/m², Vzz comes out as −9.74 (asymmetry 0.38) at Dy1 and −7.76 (asymmetry 0.45) at Dy2. That isn't given as a value, since the 4f electrons are frozen as a round shell, which leaves out their own gradient.", "By Löwdin's projections, S1's p orbital along the axis of Vzz holds 1.64 electrons, and the two across it 1.58 each on average; S2's p orbital along the axis of Vzz holds 1.55 electrons, and the two across it 1.60 each on average; S3's p orbital along the axis of Vzz holds 1.63 electrons, and the two across it 1.57 each on average. These counts move charge from anions to cations, so they compare only between sites with like neighbours, and to about 0.03 electron. In our tests an imbalance of under 0.2 electron followed the gradient poorly.", "Where the asymmetry is near 1, Vzz's sign and axis say little.", "The remaining notes are on the crystal's structure and ground state.", "The crystal lies 13 meV per atom above another structure of this formula, one built by analogy with a form of Tm₂S₃, in space group Ia-3.", "At its size, the gap in r²SCAN is typically 20 to 40% too narrow, by our tests, and can be under half the real one."]}, "run_times": {"this_property": ["Our DFT code, r²SCAN single point with electric field gradients (20 atoms, 96 k-points): 24 s on 4 vCPUs (AMD EPYC).", "Our DFT code, r²SCAN single point (20 atoms, 96 k-points): 34 s on 4 vCPUs (AMD EPYC).", "Together these used 3.9 vCPU-minutes."]}}